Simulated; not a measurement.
{"material": "amorphous Si₀.₈Nb₀.₂O₁.₈N₀.₂ on GaN", "family": "amorphous insulators on GaN and silicon carbide", "design": {"channel": "GaN", "host": "Si", "guest": "Nb", "share": 0.2, "nitrogen": 0.1}, "what": "one periodic stack of amorphous Si₀.₈Nb₀.₂O₁.₈N₀.₂ and GaN(0001), with two interfaces", "formula": "Ga120Nb8H18N130O78Si32", "method": "Quenched from the melt with the learned potential PET-MAD, and partly relaxed in r²SCAN with the channel's inner planes held. The barriers use this stack's line-up, HSE06 edges for the channel, and dielectric-dependent PBE0 edges for the vibrating glass. The channel is two mirrored halves, whose backs are capped with hydrogen and face each other across a gap.", "check_against_measurements": {"summary": "Barriers for holes were compared with 18 photoemission values from three groups, mostly of simple oxides on GaN. A change of insulator within one group's values was 0.63 eV off, against 1.03 eV for predicting no change, but among the metal oxides alone it was hardly better than predicting no change. Barriers for electrons failed the same check (1.6 eV off, no better than no change), and oxynitrides, the interface's own dipole and the other properties are unchecked.", "properties": {"barrier for holes": {"bar": "missed, with an error in a change of 0.63 eV, where 0.5 was allowed and predicting no change gives 1.03", "least_change_taken_as_resolved": "0.65 eV"}}, "failed": {"barrier for electrons": "an error in a change of 1.63 eV, against a bar of 0.50 and 1.60 for predicting no change"}}, "known_limit": "Against 12 measured cases on GaN and SiC, ten of this method's conduction edges were within about 0.8 eV, as often high as low. MgO's was about 3 eV too low, and that of an oxide of Al and Ti 1.5 eV too high. So a change in the barrier for electrons between insulators was no better than predicting none.", "caveats": ["By our own rule, a cell is partly crystallised if its cations' strongest Bragg peak is over half a perfect crystal's. Glassy ones have 0.15 to 0.4 of it, and some lie between.", "The hybrid's gaps of these glasses can miss those of real films by about 2 eV either way. Silica's is 9.9 eV against a measured 8.9 (Afanas'ev and Stesmans, 2000), and MgO's barriers on GaN are 2.3 eV for holes and 0.1 for electrons, against a measured 1.2 and 2.8 (Supardan and colleagues, 2019)."], "against_photoemission": "This very pair wasn't compared. In the check's SiO₂ on GaN, the barrier for holes is within 0.1 eV of the median of 2 series of measurements (whose values span 1.2 eV). Nitrogen moves the valence edge, and this design may miss by another amount.", "quench_ps": 13.8, "partly_crystallised": false, "strongest_bragg_peak_of_the_cations": 0.262, "barriers_ev": {"electrons": 1.207, "holes": 2.028}, "r2scan_gap_at_one_k_point_ev": 2.312, "largest_force_left_ev_angstrom": 0.155, "structure_from_learned_potential": {"lattice_angstrom": [[9.567, 5.524, 0.0], [-9.567, 5.524, 0.0], [0.0, 0.0, 46.718]], "sites_fractional": [["Ga", 0.9927, 0.4973, 0.5987], ["Ga", 0.1608, 0.8341, 0.6031], ["Ga", 0.9924, 0.9935, 0.6001], ["Ga", 0.166, 0.335, 0.5972], ["Ga", 0.3289, 0.6634, 0.6033], ["Ga", 0.3282, 0.1691, 0.6018], ["Ga", 0.4935, 0.4962, 0.6008], ["Ga", 0.6583, 0.829, 0.6004], ["Ga", 0.4966, 0.0025, 0.6001], ["Ga", 0.6625, 0.333, 0.6005], ["Ga", 0.8305, 0.6644, 0.6007], ["Ga", 0.8375, 0.1692, 0.5975], ["N", 0.1653, 0.6682, 0.5892], ["N", 0.3268, 0.0006, 0.588], ["N", 0.1587, 0.1624, 0.5866], ["N", 0.3337, 0.5054, 0.5859], ["N", 0.4925, 0.8313, 0.5877], ["N", 0.4954, 0.3318, 0.5864], ["N", 0.6621, 0.6642, 0.5879], ["N", 0.8247, 0.9947, 0.5863], ["N", 0.667, 0.1672, 0.5871], ["N", 0.8271, 0.4981, 0.5861], ["N", 0.9978, 0.83, 0.5859], ["N", 0.9991, 0.3354, 0.5837], ["Ga", 0.1675, 0.6677, 0.5461], ["Ga", 0.3314, 1.0, 0.5459], ["Ga", 0.1657, 0.1655, 0.545], ["Ga", 0.3341, 0.5019, 0.5448], ["Ga", 0.4986, 0.8326, 0.5456], ["Ga", 0.4992, 0.3331, 0.5452], ["Ga", 0.6663, 0.6661, 0.5456], ["Ga", 0.8324, 0.9989, 0.5448], ["Ga", 0.6667, 0.1671, 0.5451], ["Ga", 0.8322, 0.4997, 0.5449], ["Ga", 0.0002, 0.8327, 0.545], ["Ga", 0.0001, 0.3338, 0.5434], ["N", 0.0, 0.5, 0.5313], ["N", 0.1667, 0.8333, 0.5313], ["N", 0.0, 0.0, 0.5313], ["N", 0.1667, 0.3333, 0.5313], ["N", 0.3333, 0.6667, 0.5313], ["N", 0.3333, 0.1667, 0.5313], ["N", 0.5, 0.5, 0.5313], ["N", 0.6667, 0.8333, 0.5313], ["N", 0.5, 0.0, 0.5313], ["N", 0.6667, 0.3333, 0.5313], ["N", 0.8333, 0.6667, 0.5313], ["N", 0.8333, 0.1667, 0.5313], ["Ga", 0.0, 0.5, 0.4894], ["Ga", 0.1667, 0.8333, 0.4894], ["Ga", 0.0, 0.0, 0.4894], ["Ga", 0.1667, 0.3333, 0.4894], ["Ga", 0.3333, 0.6667, 0.4894], ["Ga", 0.3333, 0.1667, 0.4894], ["Ga", 0.5, 0.5, 0.4894], ["Ga", 0.6667, 0.8333, 0.4894], ["Ga", 0.5, 0.0, 0.4894], ["Ga", 0.6667, 0.3333, 0.4894], ["Ga", 0.8333, 0.6667, 0.4894], ["Ga", 0.8333, 0.1667, 0.4894], ["N", 0.1667, 0.6667, 0.4757], ["N", 0.3333, 1.0, 0.4757], ["N", 0.1667, 0.1667, 0.4757], ["N", 0.3333, 0.5, 0.4757], ["N", 0.5, 0.8333, 0.4757], ["N", 0.5, 0.3333, 0.4757], ["N", 0.6667, 0.6667, 0.4757], ["N", 0.8333, 1.0, 0.4757], ["N", 0.6667, 0.1667, 0.4757], ["N", 0.8333, 0.5, 0.4757], ["N", 0.0, 0.8333, 0.4757], ["N", 1.0, 0.3333, 0.4757], ["Ga", 0.1667, 0.6667, 0.4338], ["Ga", 0.3333, 1.0, 0.4338], ["Ga", 0.1667, 0.1667, 0.4338], ["Ga", 0.3333, 0.5, 0.4338], ["Ga", 0.5, 0.8333, 0.4338], ["Ga", 0.5, 0.3333, 0.4338], ["Ga", 0.6667, 0.6667, 0.4338], ["Ga", 0.8333, 1.0, 0.4338], ["Ga", 0.6667, 0.1667, 0.4338], ["Ga", 0.8333, 0.5, 0.4338], ["Ga", 0.0, 0.8333, 0.4338], ["Ga", 1.0, 0.3333, 0.4338], ["N", 0.0, 0.5, 0.4201], ["N", 0.1667, 0.8333, 0.4201], ["N", 0.0, 0.0, 0.4201], ["N", 0.1667, 0.3333, 0.4201], ["N", 0.3333, 0.6667, 0.4201], ["N", 0.3333, 0.1667, 0.4201], ["N", 0.5, 0.5, 0.4201], ["N", 0.6667, 0.8333, 0.4201], ["N", 0.5, 0.0, 0.4201], ["N", 0.6667, 0.3333, 0.4201], ["N", 0.8333, 0.6667, 0.4201], ["N", 0.8333, 0.1667, 0.4201], ["Ga", 0.0, 0.5, 0.3782], ["Ga", 0.1667, 0.8333, 0.3782], ["Ga", 0.0, 0.0, 0.3782], ["Ga", 0.1667, 0.3333, 0.3782], ["Ga", 0.3333, 0.6667, 0.3782], ["Ga", 0.3333, 0.1667, 0.3782], ["Ga", 0.5, 0.5, 0.3782], ["Ga", 0.6667, 0.8333, 0.3782], ["Ga", 0.5, 0.0, 0.3782], ["Ga", 0.6667, 0.3333, 0.3782], ["Ga", 0.8333, 0.6667, 0.3782], ["Ga", 0.8333, 0.1667, 0.3782], ["N", 0.1667, 0.6667, 0.3645], ["N", 0.3333, 1.0, 0.3645], ["N", 0.1667, 0.1667, 0.3645], ["N", 0.3333, 0.5, 0.3645], ["N", 0.5, 0.8333, 0.3645], ["N", 0.5, 0.3333, 0.3645], ["N", 0.6667, 0.6667, 0.3645], ["N", 0.8333, 1.0, 0.3645], ["N", 0.6667, 0.1667, 0.3645], ["N", 0.8333, 0.5, 0.3645], ["N", 0.0, 0.8333, 0.3645], ["N", 1.0, 0.3333, 0.3645], ["H", 0.3333, 1.0, 0.3427], ["H", 0.1667, 0.1667, 0.3427], ["H", 0.3333, 0.5, 0.3427], ["H", 0.5, 0.8333, 0.3427], ["H", 0.6667, 0.6667, 0.3427], ["H", 0.6667, 0.1667, 0.3427], ["H", 0.8333, 0.5, 0.3427], ["H", 0.0, 0.8333, 0.3427], ["H", 1.0, 0.3333, 0.3427], ["Ga", 0.0105, 0.5066, 0.0017], ["Ga", 0.1675, 0.8343, 0.0017], ["Ga", 0.005, 0.9983, 0.9996], ["Ga", 0.1539, 0.3223, 0.9958], ["Ga", 0.3389, 0.6895, 0.9971], ["Ga", 0.3361, 0.1733, 0.0005], ["Ga", 0.497, 0.5043, 0.9989], ["Ga", 0.6685, 0.8306, 0.9991], ["Ga", 0.4901, 0.9843, 0.9993], ["Ga", 0.6676, 0.3441, 0.0021], ["Ga", 0.8369, 0.6716, 0.0031], ["Ga", 0.8341, 0.1711, 0.0004], ["N", 0.1727, 0.6726, 0.0153], ["N", 0.3344, 0.0051, 0.0135], ["N", 0.1654, 0.1668, 0.0132], ["N", 0.3242, 0.5021, 0.0086], ["N", 0.5093, 0.8339, 0.0158], ["N", 0.5007, 0.3397, 0.0146], ["N", 0.6648, 0.6666, 0.0151], ["N", 0.8375, 0.0032, 0.0111], ["N", 0.661, 0.165, 0.0104], ["N", 0.8406, 0.5033, 0.0145], ["N", 0.0015, 0.8381, 0.0155], ["N", 0.9971, 0.3311, 0.0146], ["Ga", 0.1684, 0.6675, 0.0561], ["Ga", 0.3336, 0.0009, 0.0554], ["Ga", 0.1662, 0.1671, 0.0551], ["Ga", 0.3314, 0.5006, 0.0533], ["Ga", 0.5009, 0.8324, 0.0562], ["Ga", 0.4997, 0.3347, 0.056], ["Ga", 0.6654, 0.6667, 0.0559], ["Ga", 0.8335, 0.9995, 0.0548], ["Ga", 0.6654, 0.1656, 0.0549], ["Ga", 0.8351, 0.5008, 0.0561], ["Ga", 0.0005, 0.8345, 0.0565], ["Ga", 0.0004, 0.3329, 0.0558], ["N", 0.0, 0.5, 0.0693], ["N", 0.1667, 0.8333, 0.0693], ["N", 0.0, 0.0, 0.0693], ["N", 0.1667, 0.3333, 0.0693], ["N", 0.3333, 0.6667, 0.0693], ["N", 0.3333, 0.1667, 0.0693], ["N", 0.5, 0.5, 0.0693], ["N", 0.6667, 0.8333, 0.0693], ["N", 0.5, 0.0, 0.0693], ["N", 0.6667, 0.3333, 0.0693], ["N", 0.8333, 0.6667, 0.0693], ["N", 0.8333, 0.1667, 0.0693], ["Ga", 0.0, 0.5, 0.1112], ["Ga", 0.1667, 0.8333, 0.1112], ["Ga", 0.0, 0.0, 0.1112], ["Ga", 0.1667, 0.3333, 0.1112], ["Ga", 0.3333, 0.6667, 0.1112], ["Ga", 0.3333, 0.1667, 0.1112], ["Ga", 0.5, 0.5, 0.1112], ["Ga", 0.6667, 0.8333, 0.1112], ["Ga", 0.5, 0.0, 0.1112], ["Ga", 0.6667, 0.3333, 0.1112], ["Ga", 0.8333, 0.6667, 0.1112], ["Ga", 0.8333, 0.1667, 0.1112], ["N", 0.1667, 0.6667, 0.1249], ["N", 0.3333, 1.0, 0.1249], ["N", 0.1667, 0.1667, 0.1249], ["N", 0.3333, 0.5, 0.1249], ["N", 0.5, 0.8333, 0.1249], ["N", 0.5, 0.3333, 0.1249], ["N", 0.6667, 0.6667, 0.1249], ["N", 0.8333, 1.0, 0.1249], ["N", 0.6667, 0.1667, 0.1249], ["N", 0.8333, 0.5, 0.1249], ["N", 0.0, 0.8333, 0.1249], ["N", 1.0, 0.3333, 0.1249], ["Ga", 0.1667, 0.6667, 0.1668], ["Ga", 0.3333, 1.0, 0.1668], ["Ga", 0.1667, 0.1667, 0.1668], ["Ga", 0.3333, 0.5, 0.1668], ["Ga", 0.5, 0.8333, 0.1668], ["Ga", 0.5, 0.3333, 0.1668], ["Ga", 0.6667, 0.6667, 0.1668], ["Ga", 0.8333, 1.0, 0.1668], ["Ga", 0.6667, 0.1667, 0.1668], ["Ga", 0.8333, 0.5, 0.1668], ["Ga", 0.0, 0.8333, 0.1668], ["Ga", 1.0, 0.3333, 0.1668], ["N", 0.0, 0.5, 0.1805], ["N", 0.1667, 0.8333, 0.1805], ["N", 0.0, 0.0, 0.1805], ["N", 0.1667, 0.3333, 0.1805], ["N", 0.3333, 0.6667, 0.1805], ["N", 0.3333, 0.1667, 0.1805], ["N", 0.5, 0.5, 0.1805], ["N", 0.6667, 0.8333, 0.1805], ["N", 0.5, 0.0, 0.1805], ["N", 0.6667, 0.3333, 0.1805], ["N", 0.8333, 0.6667, 0.1805], ["N", 0.8333, 0.1667, 0.1805], ["Ga", 0.0, 0.5, 0.2224], ["Ga", 0.1667, 0.8333, 0.2224], ["Ga", 0.0, 0.0, 0.2224], ["Ga", 0.1667, 0.3333, 0.2224], ["Ga", 0.3333, 0.6667, 0.2224], ["Ga", 0.3333, 0.1667, 0.2224], ["Ga", 0.5, 0.5, 0.2224], ["Ga", 0.6667, 0.8333, 0.2224], ["Ga", 0.5, 0.0, 0.2224], ["Ga", 0.6667, 0.3333, 0.2224], ["Ga", 0.8333, 0.6667, 0.2224], ["Ga", 0.8333, 0.1667, 0.2224], ["N", 0.1667, 0.6667, 0.2361], ["N", 0.3333, 1.0, 0.2361], ["N", 0.1667, 0.1667, 0.2361], ["N", 0.3333, 0.5, 0.2361], ["N", 0.5, 0.8333, 0.2361], ["N", 0.5, 0.3333, 0.2361], ["N", 0.6667, 0.6667, 0.2361], ["N", 0.8333, 1.0, 0.2361], ["N", 0.6667, 0.1667, 0.2361], ["N", 0.8333, 0.5, 0.2361], ["N", 0.0, 0.8333, 0.2361], ["N", 1.0, 0.3333, 0.2361], ["H", 0.3333, 1.0, 0.2579], ["H", 0.1667, 0.1667, 0.2579], ["H", 0.3333, 0.5, 0.2579], ["H", 0.5, 0.8333, 0.2579], ["H", 0.6667, 0.6667, 0.2579], ["H", 0.6667, 0.1667, 0.2579], ["H", 0.8333, 0.5, 0.2579], ["H", 0.0, 0.8333, 0.2579], ["H", 1.0, 0.3333, 0.2579], ["N", 0.5397, 0.1832, 0.9347], ["Si", 0.0199, 0.3458, 0.6467], ["N", 0.9959, 0.8424, 0.8159], ["O", 0.497, 0.8044, 0.8533], ["N", 0.1298, 0.255, 0.7318], ["N", 0.0484, 0.2336, 0.959], ["O", 0.3266, 0.5597, 0.7853], ["Si", 0.3392, 0.2272, 0.8245], ["Si", 0.0033, 0.3544, 0.9469], ["O", 0.0679, 0.4073, 0.9151], ["Si", 0.9477, 0.4937, 0.8518], ["O", 0.4074, 0.8736, 0.8979], ["Si", 0.695, 0.9124, 0.9308], ["O", 0.7185, 0.0734, 0.6684], ["Si", 0.6009, 0.8876, 0.8273], ["O", 0.9042, 0.1859, 0.8027], ["Si", 0.0185, 0.0974, 0.9357], ["N", 0.876, 0.3167, 0.842], ["Si", 0.0007, 0.2701, 0.8314], ["Si", 0.5557, 0.633, 0.7205], ["Si", 0.1792, 0.4864, 0.8896], ["O", 0.7208, 0.263, 0.7888], ["O", 0.4769, 0.8709, 0.6817], ["Si", 0.4644, 0.7717, 0.8874], ["N", 0.7233, 0.6635, 0.726], ["Si", 0.7697, 0.203, 0.815], ["O", 0.4817, 0.0123, 0.6383], ["O", 0.7653, 0.8702, 0.6918], ["O", 0.0001, 0.7405, 0.9164], ["O", 0.2749, 0.3038, 0.8048], ["O", 0.2854, 0.2, 0.8575], ["O", 0.6884, 0.412, 0.9625], ["Nb", 0.7089, 0.2354, 0.7482], ["O", 0.4378, 0.5282, 0.8327], ["O", 0.4513, 0.4714, 0.7299], ["O", 0.0565, 0.0652, 0.787], ["Nb", 0.2336, 0.7142, 0.6848], ["O", 0.3544, 0.1999, 0.7574], ["Si", 0.5008, 0.7508, 0.6635], ["O", 0.2724, 0.0691, 0.8122], ["O", 0.762, 0.4398, 0.6857], ["O", 0.0392, 0.5928, 0.6857], ["O", 0.5089, 0.3427, 0.8215], ["O", 0.747, 0.888, 0.8311], ["O", 0.9189, 0.6013, 0.7297], ["O", 0.3789, 0.2798, 0.9084], ["O", 0.2831, 0.1063, 0.7084], ["O", 0.8189, 0.6826, 0.965], ["Si", 0.8818, 0.6639, 0.8115], ["Si", 0.6822, 0.5617, 0.9501], ["Nb", 0.9297, 0.9453, 0.843], ["O", 0.8512, 0.6631, 0.6394], ["O", 0.8773, 0.5601, 0.8727], ["O", 0.1063, 0.7823, 0.9658], ["Si", 0.5673, 0.5127, 0.8179], ["O", 0.8641, 0.3486, 0.7228], ["Nb", 0.4376, 0.9616, 0.9339], ["O", 0.0001, 0.1119, 0.6849], ["O", 0.5165, 0.0869, 0.7433], ["O", 0.0703, 0.4942, 0.9657], ["O", 0.9556, 0.5755, 0.8219], ["O", 0.17, 0.3784, 0.635], ["O", 0.6332, 0.8261, 0.6413], ["O", 0.633, 0.3169, 0.6386], ["O", 0.673, 0.8313, 0.9603], ["Si", 0.127, 0.9683, 0.7945], ["O", 0.1285, 0.8267, 0.6435], ["O", 0.0343, 0.3536, 0.6817], ["Si", 0.4908, 0.6705, 0.778], ["O", 0.5198, 0.6571, 0.6879], ["N", 0.3929, 0.8497, 0.9673], ["O", 0.1801, 0.92, 0.7662], ["O", 0.0957, 0.5312, 0.8671], ["Nb", 0.8433, 0.0011, 0.662], ["O", 0.5205, 0.7181, 0.7449], ["Si", 0.7119, 0.3099, 0.9392], ["O", 0.9621, 0.8096, 0.6884], ["Si", 0.6177, 0.3203, 0.6721], ["O", 0.0127, 0.1482, 0.8482], ["N", 0.2695, 0.9972, 0.929], ["O", 0.7175, 0.5813, 0.9159], ["Si", 0.3781, 0.1771, 0.9339], ["N", 0.9268, 0.948, 0.7364], ["O", 0.2632, 0.3291, 0.6839], ["Nb", 0.32, 0.0115, 0.7369], ["O", 0.333, 0.6189, 0.8948], ["O", 0.8264, 0.4312, 0.918], ["O", 0.7999, 0.1243, 0.7503], ["O", 0.531, 0.527, 0.9602], ["O", 0.1424, 0.4139, 0.8241], ["O", 0.3472, 0.6842, 0.6462], ["Si", 0.3765, 0.3431, 0.6579], ["O", 0.5636, 0.1633, 0.6863], ["Si", 0.5589, 0.0347, 0.6681], ["Si", 0.1018, 0.8695, 0.9393], ["O", 0.8378, 0.6331, 0.7783], ["O", 0.7287, 0.6026, 0.8284], ["O", 0.4573, 0.484, 0.6393], ["O", 0.8265, 0.2677, 0.9535], ["O", 0.5695, 0.581, 0.7862], ["O", 0.5375, 0.8094, 0.7971], ["O", 0.0374, 0.9761, 0.954], ["O", 0.3113, 0.2021, 0.6395], ["Si", 0.8536, 0.8176, 0.7112], ["O", 0.9679, 0.4494, 0.6364], ["O", 0.6355, 0.0189, 0.9321], ["O", 0.2205, 0.3727, 0.8784], ["O", 0.6775, 0.3988, 0.7472], ["N", 0.9445, 0.9365, 0.6386], ["O", 0.3359, 0.2223, 0.9633], ["Si", 0.2484, 0.248, 0.8878], ["O", 0.9135, 0.1838, 0.6348], ["O", 0.6066, 0.8047, 0.9042], ["O", 0.2643, 0.8554, 0.713], ["O", 0.9158, 0.8703, 0.8753], ["O", 0.2728, 0.6122, 0.7052], ["O", 0.4916, 0.3496, 0.6818], ["Nb", 0.9657, 0.1018, 0.7554], ["Si", 0.9006, 0.4914, 0.7048], ["Si", 0.9745, 0.8063, 0.653], ["O", 0.642, 0.0519, 0.8252], ["Si", 0.2951, 0.4557, 0.8123], ["O", 0.1133, 0.1391, 0.9068], ["Si", 0.1021, 0.2684, 0.6958], ["Si", 0.8647, 0.5894, 0.9063], ["O", 0.8603, 0.0136, 0.9237], ["Si", 0.7782, 0.5694, 0.747], ["Nb", 0.3214, 0.282, 0.7275]]}, "structure_after_r2scan": {"lattice_angstrom": [[9.567, 5.524, 0.0], [-9.567, 5.524, 0.0], [0.0, 0.0, 46.718]], "sites_fractional": [["Ga", 0.9934, 0.4944, 0.5995], ["Ga", 0.1631, 0.8323, 0.603], ["Ga", 0.9946, 0.9917, 0.6001], ["Ga", 0.1684, 0.3348, 0.5973], ["Ga", 0.3312, 0.6613, 0.6032], ["Ga", 0.3301, 0.1676, 0.6016], ["Ga", 0.4965, 0.4945, 0.6009], ["Ga", 0.6604, 0.827, 0.6004], ["Ga", 0.4976, 0.0005, 0.6005], ["Ga", 0.6642, 0.3307, 0.6007], ["Ga", 0.8326, 0.6628, 0.6007], ["Ga", 0.8408, 0.1675, 0.5982], ["N", 0.1666, 0.6653, 0.5896], ["N", 0.3289, 0.9993, 0.5881], ["N", 0.1609, 0.1621, 0.5868], ["N", 0.3372, 0.5042, 0.586], ["N", 0.4944, 0.8297, 0.588], ["N", 0.4978, 0.3303, 0.5865], ["N", 0.6644, 0.6628, 0.5879], ["N", 0.8267, 0.993, 0.5866], ["N", 0.6691, 0.1648, 0.5876], ["N", 0.8288, 0.496, 0.5864], ["N", 0.9998, 0.8284, 0.5858], ["N", 0.0009, 0.3339, 0.5838], ["Ga", 0.1674, 0.6671, 0.5462], ["Ga", 0.3318, 0.9998, 0.5458], ["Ga", 0.1659, 0.1656, 0.5451], ["Ga", 0.3347, 0.5018, 0.5448], ["Ga", 0.4989, 0.8324, 0.5456], ["Ga", 0.4995, 0.333, 0.5451], ["Ga", 0.6666, 0.6658, 0.5456], ["Ga", 0.8325, 0.9988, 0.5448], ["Ga", 0.6671, 0.1668, 0.5453], ["Ga", 0.8325, 0.4995, 0.545], ["Ga", 0.0004, 0.8325, 0.5449], ["Ga", 0.0002, 0.3337, 0.5435], ["N", 0.0, 0.5, 0.5313], ["N", 0.1667, 0.8333, 0.5313], ["N", 0.0, 0.0, 0.5313], ["N", 0.1667, 0.3333, 0.5313], ["N", 0.3333, 0.6667, 0.5313], ["N", 0.3333, 0.1667, 0.5313], ["N", 0.5, 0.5, 0.5313], ["N", 0.6667, 0.8333, 0.5313], ["N", 0.5, 0.0, 0.5313], ["N", 0.6667, 0.3333, 0.5313], ["N", 0.8333, 0.6667, 0.5313], ["N", 0.8333, 0.1667, 0.5313], ["Ga", 0.0, 0.5, 0.4894], ["Ga", 0.1667, 0.8333, 0.4894], ["Ga", 0.0, 0.0, 0.4894], ["Ga", 0.1667, 0.3333, 0.4894], ["Ga", 0.3333, 0.6667, 0.4894], ["Ga", 0.3333, 0.1667, 0.4894], ["Ga", 0.5, 0.5, 0.4894], ["Ga", 0.6667, 0.8333, 0.4894], ["Ga", 0.5, 0.0, 0.4894], ["Ga", 0.6667, 0.3333, 0.4894], ["Ga", 0.8333, 0.6667, 0.4894], ["Ga", 0.8333, 0.1667, 0.4894], ["N", 0.1667, 0.6667, 0.4757], ["N", 0.3333, 1.0, 0.4757], ["N", 0.1667, 0.1667, 0.4757], ["N", 0.3333, 0.5, 0.4757], ["N", 0.5, 0.8333, 0.4757], ["N", 0.5, 0.3333, 0.4757], ["N", 0.6667, 0.6667, 0.4757], ["N", 0.8333, 1.0, 0.4757], ["N", 0.6667, 0.1667, 0.4757], ["N", 0.8333, 0.5, 0.4757], ["N", 0.0, 0.8333, 0.4757], ["N", 1.0, 0.3333, 0.4757], ["Ga", 0.1667, 0.6667, 0.4338], ["Ga", 0.3333, 1.0, 0.4338], ["Ga", 0.1667, 0.1667, 0.4338], ["Ga", 0.3333, 0.5, 0.4338], ["Ga", 0.5, 0.8333, 0.4338], ["Ga", 0.5, 0.3333, 0.4338], ["Ga", 0.6667, 0.6667, 0.4338], ["Ga", 0.8333, 1.0, 0.4338], ["Ga", 0.6667, 0.1667, 0.4338], ["Ga", 0.8333, 0.5, 0.4338], ["Ga", 0.0, 0.8333, 0.4338], ["Ga", 1.0, 0.3333, 0.4338], ["N", 0.0, 0.5, 0.4201], ["N", 0.1667, 0.8333, 0.4201], ["N", 0.0, 0.0, 0.4201], ["N", 0.1667, 0.3333, 0.4201], ["N", 0.3333, 0.6667, 0.4201], ["N", 0.3333, 0.1667, 0.4201], ["N", 0.5, 0.5, 0.4201], ["N", 0.6667, 0.8333, 0.4201], ["N", 0.5, 0.0, 0.4201], ["N", 0.6667, 0.3333, 0.4201], ["N", 0.8333, 0.6667, 0.4201], ["N", 0.8333, 0.1667, 0.4201], ["Ga", 0.0, 0.5, 0.3782], ["Ga", 0.1667, 0.8333, 0.3782], ["Ga", 0.0, 0.0, 0.3782], ["Ga", 0.1667, 0.3333, 0.3782], ["Ga", 0.3333, 0.6667, 0.3782], ["Ga", 0.3333, 0.1667, 0.3782], ["Ga", 0.5, 0.5, 0.3782], ["Ga", 0.6667, 0.8333, 0.3782], ["Ga", 0.5, 0.0, 0.3782], ["Ga", 0.6667, 0.3333, 0.3782], ["Ga", 0.8333, 0.6667, 0.3782], ["Ga", 0.8333, 0.1667, 0.3782], ["N", 0.1667, 0.6667, 0.3645], ["N", 0.3333, 1.0, 0.3645], ["N", 0.1667, 0.1667, 0.3645], ["N", 0.3333, 0.5, 0.3645], ["N", 0.5, 0.8333, 0.3645], ["N", 0.5, 0.3333, 0.3645], ["N", 0.6667, 0.6667, 0.3645], ["N", 0.8333, 1.0, 0.3645], ["N", 0.6667, 0.1667, 0.3645], ["N", 0.8333, 0.5, 0.3645], ["N", 0.0, 0.8333, 0.3645], ["N", 1.0, 0.3333, 0.3645], ["H", 0.3333, 1.0, 0.3427], ["H", 0.1667, 0.1667, 0.3427], ["H", 0.3333, 0.5, 0.3427], ["H", 0.5, 0.8333, 0.3427], ["H", 0.6667, 0.6667, 0.3427], ["H", 0.6667, 0.1667, 0.3427], ["H", 0.8333, 0.5, 0.3427], ["H", 0.0, 0.8333, 0.3427], ["H", 1.0, 0.3333, 0.3427], ["Ga", 0.0135, 0.5073, 0.0017], ["Ga", 0.1682, 0.8351, 0.0019], ["Ga", 0.0063, 0.0005, 0.9998], ["Ga", 0.1571, 0.3234, 0.9961], ["Ga", 0.3413, 0.6905, 0.9968], ["Ga", 0.3386, 0.1742, 0.0007], ["Ga", 0.5005, 0.5059, 0.9986], ["Ga", 0.6714, 0.8331, 0.9993], ["Ga", 0.4918, 0.9854, 0.9993], ["Ga", 0.6697, 0.3447, 0.0022], ["Ga", 0.8386, 0.6724, 0.0029], ["Ga", 0.8359, 0.1736, 0.9997], ["N", 0.1751, 0.6737, 0.0153], ["N", 0.336, 0.0054, 0.0136], ["N", 0.1681, 0.1679, 0.0134], ["N", 0.3277, 0.5035, 0.0085], ["N", 0.5114, 0.835, 0.0158], ["N", 0.5034, 0.3415, 0.0146], ["N", 0.6673, 0.6684, 0.0149], ["N", 0.8396, 0.0062, 0.0114], ["N", 0.6626, 0.1665, 0.0106], ["N", 0.843, 0.5043, 0.0144], ["N", 0.0026, 0.8392, 0.0154], ["N", 0.9997, 0.3319, 0.0146], ["Ga", 0.1687, 0.6676, 0.0561], ["Ga", 0.3339, 0.001, 0.0554], ["Ga", 0.1665, 0.1672, 0.0552], ["Ga", 0.3319, 0.501, 0.0532], ["Ga", 0.5011, 0.8325, 0.0562], ["Ga", 0.5, 0.335, 0.0559], ["Ga", 0.6656, 0.6669, 0.0557], ["Ga", 0.8339, 0.0003, 0.0548], ["Ga", 0.6656, 0.1656, 0.0548], ["Ga", 0.8355, 0.5011, 0.056], ["Ga", 0.0004, 0.8346, 0.0564], ["Ga", 0.0005, 0.3328, 0.0557], ["N", 0.0, 0.5, 0.0693], ["N", 0.1667, 0.8333, 0.0693], ["N", 0.0, 0.0, 0.0693], ["N", 0.1667, 0.3333, 0.0693], ["N", 0.3333, 0.6667, 0.0693], ["N", 0.3333, 0.1667, 0.0693], ["N", 0.5, 0.5, 0.0693], ["N", 0.6667, 0.8333, 0.0693], ["N", 0.5, 0.0, 0.0693], ["N", 0.6667, 0.3333, 0.0693], ["N", 0.8333, 0.6667, 0.0693], ["N", 0.8333, 0.1667, 0.0693], ["Ga", 0.0, 0.5, 0.1112], ["Ga", 0.1667, 0.8333, 0.1112], ["Ga", 0.0, 0.0, 0.1112], ["Ga", 0.1667, 0.3333, 0.1112], ["Ga", 0.3333, 0.6667, 0.1112], ["Ga", 0.3333, 0.1667, 0.1112], ["Ga", 0.5, 0.5, 0.1112], ["Ga", 0.6667, 0.8333, 0.1112], ["Ga", 0.5, 0.0, 0.1112], ["Ga", 0.6667, 0.3333, 0.1112], ["Ga", 0.8333, 0.6667, 0.1112], ["Ga", 0.8333, 0.1667, 0.1112], ["N", 0.1667, 0.6667, 0.1249], ["N", 0.3333, 1.0, 0.1249], ["N", 0.1667, 0.1667, 0.1249], ["N", 0.3333, 0.5, 0.1249], ["N", 0.5, 0.8333, 0.1249], ["N", 0.5, 0.3333, 0.1249], ["N", 0.6667, 0.6667, 0.1249], ["N", 0.8333, 1.0, 0.1249], ["N", 0.6667, 0.1667, 0.1249], ["N", 0.8333, 0.5, 0.1249], ["N", 0.0, 0.8333, 0.1249], ["N", 1.0, 0.3333, 0.1249], ["Ga", 0.1667, 0.6667, 0.1668], ["Ga", 0.3333, 1.0, 0.1668], ["Ga", 0.1667, 0.1667, 0.1668], ["Ga", 0.3333, 0.5, 0.1668], ["Ga", 0.5, 0.8333, 0.1668], ["Ga", 0.5, 0.3333, 0.1668], ["Ga", 0.6667, 0.6667, 0.1668], ["Ga", 0.8333, 1.0, 0.1668], ["Ga", 0.6667, 0.1667, 0.1668], ["Ga", 0.8333, 0.5, 0.1668], ["Ga", 0.0, 0.8333, 0.1668], ["Ga", 1.0, 0.3333, 0.1668], ["N", 0.0, 0.5, 0.1805], ["N", 0.1667, 0.8333, 0.1805], ["N", 0.0, 0.0, 0.1805], ["N", 0.1667, 0.3333, 0.1805], ["N", 0.3333, 0.6667, 0.1805], ["N", 0.3333, 0.1667, 0.1805], ["N", 0.5, 0.5, 0.1805], ["N", 0.6667, 0.8333, 0.1805], ["N", 0.5, 0.0, 0.1805], ["N", 0.6667, 0.3333, 0.1805], ["N", 0.8333, 0.6667, 0.1805], ["N", 0.8333, 0.1667, 0.1805], ["Ga", 0.0, 0.5, 0.2224], ["Ga", 0.1667, 0.8333, 0.2224], ["Ga", 0.0, 0.0, 0.2224], ["Ga", 0.1667, 0.3333, 0.2224], ["Ga", 0.3333, 0.6667, 0.2224], ["Ga", 0.3333, 0.1667, 0.2224], ["Ga", 0.5, 0.5, 0.2224], ["Ga", 0.6667, 0.8333, 0.2224], ["Ga", 0.5, 0.0, 0.2224], ["Ga", 0.6667, 0.3333, 0.2224], ["Ga", 0.8333, 0.6667, 0.2224], ["Ga", 0.8333, 0.1667, 0.2224], ["N", 0.1667, 0.6667, 0.2361], ["N", 0.3333, 1.0, 0.2361], ["N", 0.1667, 0.1667, 0.2361], ["N", 0.3333, 0.5, 0.2361], ["N", 0.5, 0.8333, 0.2361], ["N", 0.5, 0.3333, 0.2361], ["N", 0.6667, 0.6667, 0.2361], ["N", 0.8333, 1.0, 0.2361], ["N", 0.6667, 0.1667, 0.2361], ["N", 0.8333, 0.5, 0.2361], ["N", 0.0, 0.8333, 0.2361], ["N", 1.0, 0.3333, 0.2361], ["H", 0.3333, 1.0, 0.2579], ["H", 0.1667, 0.1667, 0.2579], ["H", 0.3333, 0.5, 0.2579], ["H", 0.5, 0.8333, 0.2579], ["H", 0.6667, 0.6667, 0.2579], ["H", 0.6667, 0.1667, 0.2579], ["H", 0.8333, 0.5, 0.2579], ["H", 0.0, 0.8333, 0.2579], ["H", 1.0, 0.3333, 0.2579], ["N", 0.5468, 0.1822, 0.9355], ["Si", 0.0269, 0.3435, 0.647], ["N", 0.0084, 0.8384, 0.8156], ["O", 0.5098, 0.8037, 0.8534], ["N", 0.1416, 0.249, 0.7317], ["N", 0.0545, 0.233, 0.9588], ["O", 0.3393, 0.5604, 0.7863], ["Si", 0.3516, 0.2263, 0.8246], ["Si", 0.0117, 0.3556, 0.9469], ["O", 0.0786, 0.4096, 0.9155], ["Si", 0.9598, 0.4918, 0.852], ["O", 0.4175, 0.8734, 0.8976], ["Si", 0.7059, 0.9158, 0.9307], ["O", 0.7256, 0.0724, 0.6645], ["Si", 0.6153, 0.8876, 0.8275], ["O", 0.9173, 0.1844, 0.8034], ["Si", 0.0281, 0.0987, 0.9352], ["N", 0.8891, 0.3149, 0.8426], ["Si", 0.0139, 0.2685, 0.832], ["Si", 0.5651, 0.6297, 0.7209], ["Si", 0.1912, 0.4875, 0.8899], ["O", 0.7358, 0.2635, 0.7892], ["O", 0.4922, 0.8682, 0.6825], ["Si", 0.4757, 0.772, 0.8873], ["N", 0.7328, 0.6613, 0.7264], ["Si", 0.7831, 0.2021, 0.8154], ["O", 0.4759, 0.9985, 0.639], ["O", 0.7716, 0.8706, 0.6927], ["O", 0.0077, 0.7395, 0.9166], ["O", 0.2871, 0.303, 0.805], ["O", 0.2998, 0.202, 0.8578], ["O", 0.6923, 0.4118, 0.9625], ["Nb", 0.7215, 0.2335, 0.7487], ["O", 0.4511, 0.5256, 0.8333], ["O", 0.4603, 0.4689, 0.7304], ["O", 0.0673, 0.0625, 0.788], ["Nb", 0.2437, 0.7079, 0.6849], ["O", 0.3655, 0.1968, 0.7567], ["Si", 0.5103, 0.7461, 0.6639], ["O", 0.2826, 0.0674, 0.8127], ["O", 0.7689, 0.4332, 0.6858], ["O", 0.0489, 0.587, 0.6857], ["O", 0.5213, 0.3406, 0.8213], ["O", 0.7614, 0.8892, 0.8317], ["O", 0.9278, 0.5974, 0.7293], ["O", 0.3906, 0.2824, 0.9089], ["O", 0.2931, 0.0988, 0.708], ["O", 0.8245, 0.6816, 0.9647], ["Si", 0.8942, 0.661, 0.8114], ["Si", 0.688, 0.561, 0.9497], ["Nb", 0.9457, 0.9461, 0.8423], ["O", 0.8539, 0.6599, 0.6394], ["O", 0.888, 0.556, 0.8732], ["O", 0.1145, 0.7848, 0.9658], ["Si", 0.5802, 0.5109, 0.8181], ["O", 0.8749, 0.3456, 0.7229], ["Nb", 0.4468, 0.9609, 0.9335], ["O", 0.0093, 0.1054, 0.6853], ["O", 0.5298, 0.0861, 0.7434], ["O", 0.077, 0.4945, 0.9661], ["O", 0.9679, 0.5729, 0.8223], ["O", 0.1794, 0.3885, 0.6348], ["O", 0.64, 0.8188, 0.6414], ["O", 0.6324, 0.3091, 0.6388], ["O", 0.6871, 0.8392, 0.9606], ["Si", 0.1389, 0.9653, 0.7944], ["O", 0.1313, 0.8237, 0.6431], ["O", 0.0415, 0.3465, 0.682], ["Si", 0.503, 0.6695, 0.7784], ["O", 0.5286, 0.652, 0.6883], ["N", 0.4008, 0.8508, 0.967], ["O", 0.1934, 0.9187, 0.7663], ["O", 0.1087, 0.5324, 0.8674], ["Nb", 0.851, 0.9981, 0.6623], ["O", 0.5309, 0.7161, 0.7452], ["Si", 0.7184, 0.3092, 0.9398], ["O", 0.9662, 0.8055, 0.6881], ["Si", 0.6241, 0.3133, 0.6724], ["O", 0.0273, 0.148, 0.8488], ["N", 0.2787, 0.9974, 0.9289], ["O", 0.725, 0.5788, 0.9156], ["Si", 0.3861, 0.1768, 0.9342], ["N", 0.9394, 0.9452, 0.7367], ["O", 0.271, 0.3251, 0.6837], ["Nb", 0.3324, 0.0077, 0.7366], ["O", 0.3449, 0.6199, 0.8956], ["O", 0.836, 0.4307, 0.9191], ["O", 0.8129, 0.1226, 0.7509], ["O", 0.5379, 0.5298, 0.9599], ["O", 0.1558, 0.4125, 0.825], ["O", 0.3555, 0.6815, 0.6473], ["Si", 0.3843, 0.3386, 0.6581], ["O", 0.5731, 0.1566, 0.6864], ["Si", 0.5644, 0.0277, 0.6675], ["Si", 0.11, 0.8709, 0.9391], ["O", 0.8496, 0.6278, 0.7783], ["O", 0.7418, 0.6004, 0.8286], ["O", 0.4671, 0.4802, 0.6399], ["O", 0.8336, 0.269, 0.9551], ["O", 0.5818, 0.5803, 0.7866], ["O", 0.5519, 0.8094, 0.7974], ["O", 0.0456, 0.9766, 0.9534], ["O", 0.3158, 0.1983, 0.6396], ["Si", 0.8616, 0.8164, 0.7115], ["O", 0.9646, 0.439, 0.637], ["O", 0.6454, 0.0214, 0.9319], ["O", 0.233, 0.3742, 0.8791], ["O", 0.6876, 0.3952, 0.7474], ["N", 0.949, 0.9335, 0.6387], ["O", 0.341, 0.2203, 0.9634], ["Si", 0.261, 0.2492, 0.8879], ["O", 0.9291, 0.1814, 0.6345], ["O", 0.6167, 0.8049, 0.9047], ["O", 0.2779, 0.8505, 0.7133], ["O", 0.9297, 0.8708, 0.8747], ["O", 0.2818, 0.6064, 0.7057], ["O", 0.4964, 0.3409, 0.6828], ["Nb", 0.9778, 0.0987, 0.7559], ["Si", 0.9089, 0.4867, 0.7045], ["Si", 0.9785, 0.8024, 0.6529], ["O", 0.6546, 0.0514, 0.8256], ["Si", 0.3083, 0.455, 0.8129], ["O", 0.1258, 0.1396, 0.9069], ["Si", 0.1106, 0.2619, 0.696], ["Si", 0.8734, 0.5881, 0.9064], ["O", 0.8704, 0.0161, 0.9228], ["Si", 0.7884, 0.5663, 0.7469], ["Nb", 0.3354, 0.2781, 0.7264]]}, "definitions": "The barrier for holes is the channel's valence edge less the insulator's, and that for electrons is the insulator's conduction edge less the channel's. By our own rule, the glass's valence edge passes over one filled level for every 20 anions, which in oxides usually puts it 0.2 to 0.7 eV under the highest, and with nitrogen can put it further. Its conduction edge passes over up to as many empty levels that are spread over fewer than ten atoms.", "run_times": ["r²SCAN and HSE06 on the channel's crystal (4 atoms): 11 s on 16 vCPUs (Intel Xeon).", "melt, quench and vibrations of the glass with PET-MAD, 6 runs (120 atoms): 1,281 to 1,448 s each on 4 vCPUs (Intel Xeon).", "r²SCAN relaxation of the glass in the DFT code, 6 runs (120 atoms): 197 to 695 s each on 16 vCPUs (AMD EPYC, Intel Xeon).", "levels of the glass in the DFT code, once with HSE06 and twice with dielectric-dependent PBE0, 6 runs (120 atoms): 261 to 996 s each on 16 vCPUs (AMD EPYC, Intel Xeon).", "melt and quench of the insulator on the channel with PET-MAD, 10 runs (296 atoms): 932 to 1,786 s each on 16 vCPUs (AMD EPYC, Intel Xeon).", "r²SCAN relaxation of the stack in the DFT code, 10 runs (386 atoms): 459 to 1,444 s each on 16 vCPUs (AMD EPYC, Intel Xeon)."]}